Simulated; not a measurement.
{"formula": "Ba3CaRhO6", "space_group": "R-3c", "property": "refractive index and optical absorption", "method": {"name": "r²SCAN by independent particles, moved to HSE06's gap, without excitons, local fields, phonons or spin–orbit coupling", "program": "dft", "known_error": "We have no test on magnets, and in our tests on 54 other crystals with direct gaps over 1.2 eV, it missed the refractive index measured below the gap by 3% on average."}, "notes": ["The onsets share the error of HSE06's gap. In our one test on a magnet of a 4d or 5d metal HSE06's gap was about 2 eV wider than the measured one, and in 44 magnetic insulators of 3d metals it missed by 0.7 eV on average.", "The remaining notes are on the crystal's structure and ground state.", "r²SCAN can choose the wrong magnetic order, or give one to a crystal that really has none."], "caution": "Some of these results are doubtful; see the notes after them.", "structure": {"cell": {"a": 10.241, "c": 11.7}, "sites": [["Ba", "18e", 0.3634, 0, 0.25], ["Ca", "6a", 0, 0, 0.25], ["Rh", "6b", 0, 0, 0], ["O", "36f", 0.0186, 0.168, 0.3943]], "relaxed_in": "r²SCAN", "starting_structure": "a guess, made by putting other elements into another crystal's structure, and relaxing or resizing it with learned potentials"}, "values": {"refractive_index_at_long_wavelengths": 2.24, "electronic_permittivity": 5.02, "refractive_index_at_589_nm": 1.65, "refractive_index_at_589_nm_by_polarisation": {"across c": 1.78, "along c": 1.36}, "birefringence_at_long_wavelengths": 0.159, "birefringence_at_589_nm": 0.52, "abbe_number": null, "onset_of_direct_absorption_at_1_per_μm_eV": 1.67, "onset_above_band_gap_eV": 0.14, "onset_of_direct_absorption_at_10_per_μm_eV": 1.75, "direct_absorption_at_589_nm_per_μm": 1.2, "efficiency_of_an_ideal_solar_cell_0.5_μm_thick_by_direct_absorption_percent": 18.4}, "ground_state": {"method": "r²SCAN", "program": "dft", "energy_above_hull_meV_per_atom": 0, "magnetic_order": "ferromagnetic", "kind_of_order_is_decided_in_this_method": false}, "notes_on_the_results": {"notes": ["Every transition is moved up by 1.37 eV, which makes the least direct gap 1.52 eV, as in HSE06. That is also its band gap.", "The transition across r²SCAN's least direct gap, at Γ, is forbidden or nearly so: its Kane energy 2|p|²/m is under 0.01 eV. No transition at that point up to 3.0 eV higher has a mean Kane energy of 1 eV.", "Some polarisation reaches 1 per μm at 1.56 eV, and at 1.68 eV all of them do, a spread of 0.12 eV. By axis, it is first reached at 1.66 eV across c and 1.67 eV along c.", "Up to 9 eV, the mean ε₂, smoothed, has peaks of 4.6 at 1.8 eV, 1.4 at 3.2 eV, 5.2 at 5.7 eV and 9.1 at 7.2 eV.", "Light of 589 nm lies above the direct gap, so the index there is the real part of a complex one, which we haven't tested and which can change fast with the wavelength. The mean index rises by 0.1723 from 656 to 486 nm, for an Abbe number of 3.9, which doesn't count, since the crystal absorbs at or near those wavelengths.", "Sunlight (AM1.5G) offers 28.2 mA/cm² above the band gap of 1.52 eV, of which a film 500 nm thick on a mirror, with no reflection at its front, absorbs 16.5. With only the radiative loss of a perfect absorber with that gap, a film's efficiency would be 18.4%. That is as uncertain as the absorption near the edge.", "The shift exceeds the gap that it corrects, so the strength of the absorption near the edge is uncertain. Where that absorption is strong, the index is uncertain too, even at long wavelengths. In a magnet one shift for all transitions is crude, and those within an ion's own shell, which colour many such crystals, are missing. Its magnetic order, with its orbitals, has less symmetry than the given structure, and so adds to any difference between polarisations. Domains, or warmth, would average that part out.", "The order of its spins splits polarisations that the given structure makes alike, so the spread of the onsets is unsure, and the birefringence may owe something to that order.", "HSE06 can hold up moments and open a false gap in a compound of a 4d or 5d metal that is really a metal, as many ruthenates and molybdates are.", "The remaining notes are on the crystal's structure and ground state.", "The magnetic order is undecided, since the lowest states are too close to rank with confidence.", "A distortion to a lower symmetry strains the crystal by up to 0.7% and shifts atoms by up to 0.04 Å, which is averaged out in the structure that is given.", "Without a U, the gap in r²SCAN of a compound with moments on an open d shell can be several times too narrow.", "The ground state leaves out spin–orbit coupling, which is strong on Rh, and can change or remove the moments, and with them the order and any gap."]}, "run_times": {"this_property": ["HSE06 single point with band energies (22 atoms, 3×3×3 k-mesh, bands at 6 k-points, spin-polarised): 1.8 min on 16 vCPUs (AMD EPYC).", "r²SCAN single point with independent-particle optics, 2 runs (22 atoms, 120 k-points, spin-polarised): 49 s (1 k-point for the optics, 76 empty bands) and 21 min (123 empty bands) on 16 vCPUs (AMD EPYC).", "Together these used 6.3 vCPU-hours."]}}